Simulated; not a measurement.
{"material": "Hf0.5Zr0.5O2 with Al on 3.12% of the cation sites and F on 1.56% of the anion sites, stress-free", "series": ["Fluorite oxides with 1 Al on cation sites and 1 F on anion sites, in a cell of 32 formula units, stress-free: the host changes", "Hf0.5Zr0.5O2 with 1 X on cation sites and 1 F on anion sites, in a cell of 32 formula units, stress-free: the element X changes", "Hf0.5Zr0.5O2 with 1 Al on cation sites and 1 X on anion sites, in a cell of 32 formula units, stress-free: the element X changes", "Hf0.5Zr0.5O2 with n Al on cation sites and n F on anion sites, in a cell of 32 formula units, stress-free: the number n changes"], "method": "Plane-wave PAW DFT in our DFT code, with static nuclei, in a neutral periodic cell of 32 formula units, Zr16Hf15AlO63F. Structures were searched with the learned potential PET-MAD, which also proposed the steps, and relaxed on r²SCAN+rVV10's forces at the k-point (¼, ¼, ¼). Values in r²SCAN, PBEsol and LDA are each relaxed again in that functional, on its own lattice, and HSE06's are single points on the r²SCAN+rVV10 structures. Energies, gaps and charges are taken on four k-points that include Γ, after a search for lower electronic states, which also tries spin in the main method, and in the others if the gap is narrow. A gap is between the last filled and the first empty level there, a defect's included. The smooth cutoff is centred at 570 eV, or 510 eV in HSE06. The cell's edges are free and its angles held, but for the monoclinic phase's own. The polar phase's long axis is a, its polar and spacer layers alternate along b, and its polar axis is c. Space groups are those of the pure oxides. Each phase was tested for a plateau by relaxing its atoms further, towards 0.001 eV/Å, and then its cell if they moved, and any fall of over 0.5 meV per formula unit was kept. The cations are in one fixed quasi-random arrangement. Coordinations are Hoppe's effective ones, with their weighted bond lengths. PET-MAD tried each compensating vacancy or guest anion on each site in turn, separately in each stress-free phase. The search for the tetragonal phase leans against forms in which Hf and Zr lose their eighth bond, and of two searches for a sevenfold phase, one that keeps it whole is preferred to one that half collapses. Two cells' levels are lined up by the mean electrostatic potential at their O atoms. There is no vibrational, surface or interface energy.", "known_errors": ["The checks against measurements give mean differences, for r²SCAN+rVV10 unless another method is named. Our marks were set beforehand. A value's is in brackets, and changes between compositions or stresses have to be within 50% of their size, with 80% going the right way.", "The polar phase's lattice constants, against measured ones of HfO2 with Ce, Y or Zr and of ZrO2: 0.6% off on 16 values (mark 1%). This met our marks.", "The HSE06 gap, against a film of Hf0.5Zr0.5O2: 6% too high on 1 value (mark 10%). This met our marks.", "The tetragonal phase's energy over the monoclinic's at 0 K, against the heats of that change in hot HfO2 and ZrO2: 28% too high on 2 values (mark 30%); the change is 98% off. This missed our marks.", "Whether the dopants with which one lab found a high remanent polarisation (Y, La, Sr, Ba, Nd, Sm and Er) favour polar over monoclinic HfO2, at 6.25%, more than those with a low one (Al, Ga, In, Mg, Co and Ni): 42 of 42 pairs go the right way. This met our marks. The order within either group wasn't tested.", "Which way HfO2's phases move with more Y, Sr, Ba, Mg or Ce, against experiment: 5 of 6 go the right way. This met our marks. The wrong one is Mg's.", "Other dopants weren't checked, nor the effects of vacancies or strain.", "VASP's r²SCAN+rVV10 differs by 6% on 23 energies (of 36 meV per formula unit on average).", "In undoped crystals, on 33 energies (of 47 meV per formula unit on average), the differences from the RPA are 6% for r²SCAN+rVV10, 33% for r²SCAN, 13% for PBEsol, 35% for LDA and 50% for HSE06.", "A doped cell's stress-free phases are searched twice, the second time harder. So a lower form may remain.", "Another quasi-random arrangement of the dopants changed 84 energies between phases by 24% on average, and 28 meV per formula unit at most."], "doubts": ["Some of these results are doubtful; see the notes after them."], "energy_over_the_polar_phase_meV_per_formula_unit": {"monoclinic (P2₁/c)": {"r²SCAN+rVV10": -36.7, "r²SCAN": -53.3, "PBEsol": -54.5, "LDA": -42.6, "HSE06": -64.6, "methods_agree_on_the_sign": "yes"}, "antipolar orthorhombic (Pbca)": {"r²SCAN+rVV10": -5.4, "r²SCAN": -0.4, "PBEsol": -4.3, "LDA": -7.4, "HSE06": 1.9, "methods_agree_on_the_sign": "too close to tell"}, "tetragonal (P4₂/nmc)": {"r²SCAN+rVV10": 39.1, "r²SCAN": 39.9, "PBEsol": 38.0, "LDA": 26.2, "HSE06": 40.1, "methods_agree_on_the_sign": "yes"}, "non-polar orthorhombic (Pbcn)": {"r²SCAN+rVV10": 75.9, "r²SCAN": 37.7, "PBEsol": 74.2, "HSE06": 13.0, "methods_agree_on_the_sign": "yes among these, but there is no value in LDA"}}, "lowest_of_these": {"r²SCAN+rVV10": "monoclinic", "r²SCAN": "monoclinic", "PBEsol": "monoclinic", "LDA": "monoclinic", "HSE06": "monoclinic"}, "changes": {"from": "Hf0.5Zr0.5O2, stress-free", "the monoclinic (P2₁/c) phase's energy over the polar phase's, in meV per formula unit": {"r²SCAN+rVV10": 2.2, "r²SCAN": 2.4, "PBEsol": 1.9, "LDA": 1.6, "HSE06": 1.0, "methods_agree_on_the_sign": "too close to tell"}, "the antipolar orthorhombic (Pbca) phase's energy over the polar phase's, in meV per formula unit": {"r²SCAN+rVV10": 11.4, "r²SCAN": 12.6, "PBEsol": 9.7, "LDA": 8.5, "HSE06": 12.4, "methods_agree_on_the_sign": "yes"}, "the tetragonal (P4₂/nmc) phase's energy over the polar phase's, in meV per formula unit": {"r²SCAN+rVV10": -14.8, "r²SCAN": -16.5, "PBEsol": -12.5, "LDA": -13.0, "HSE06": -14.1, "methods_agree_on_the_sign": "yes"}, "the non-polar orthorhombic (Pbcn) phase's energy over the polar phase's, in meV per formula unit": {"r²SCAN+rVV10": -12.4, "r²SCAN": -8.8, "PBEsol": -11.3, "HSE06": -6.5, "methods_agree_on_the_sign": "yes among these, but there is no value in LDA"}, "the polar phase's gap, in eV": {"r²SCAN+rVV10": 0.02, "r²SCAN": 0.02, "PBEsol": 0.03, "LDA": 0.02, "HSE06": 0.02, "methods_agree_on_the_sign": "too close to tell"}, "the polar phase's last filled and first empty levels, in eV": {"HSE06": [-0.01, 0.01]}}, "phases": {"polar orthorhombic (Pca2₁)": {"search": "PET-MAD relaxed 91 starts, of which 91 kept this phase, and r²SCAN+rVV10 refined 16.", "r²SCAN+rVV10": {"a_b_c_A": [5.255, 5.029, 5.061], "volume_per_cation_site_A3": 33.44, "by_element": {"Al": {"coordination": 6.0, "bond_A": 1.946, "bader_charge_e": 2.6}, "Hf": {"coordination": 6.7, "bond_A": 2.128, "bader_charge_e": 2.73}, "Zr": {"coordination": 6.7, "bond_A": 2.142, "bader_charge_e": 2.69}, "O": {"coordination": 3.4, "bond_A": 2.127, "bader_charge_e": -1.36}, "F": {"coordination": 1.8, "bond_A": 2.068, "bader_charge_e": -0.88}}, "mean_anion_shifts_from_fluorite_A": {"tetragonal_along_a": 0.364, "polar_along_c": 0.27, "antipolar_along_c": 0.281}, "rms_shift_from_the_pure_phase_A": 0.09}, "r²SCAN": {"a_b_c_A": [5.273, 5.04, 5.076]}, "PBEsol": {"a_b_c_A": [5.247, 5.024, 5.054]}, "LDA": {"a_b_c_A": [5.199, 4.987, 5.012]}, "gap_eV": {"r²SCAN+rVV10": 4.6, "r²SCAN": 4.6, "PBEsol": 4.06, "LDA": 4.07, "HSE06": 5.74}, "lowest_sites_found": [{"what": "F", "bonded_sites": ["Al", "Hf", "Zr"], "nearest_dopant_A": 2.0}]}, "monoclinic (P2₁/c)": {"search": "PET-MAD relaxed 91 starts, of which 91 kept this phase, and r²SCAN+rVV10 refined 13.", "r²SCAN+rVV10": {"a_b_c_A": [5.293, 5.108, 5.185], "angles_deg": [90.0, 90.0, 99.1], "volume_per_cation_site_A3": 34.6, "by_element": {"Al": {"coordination": 5.2, "bond_A": 1.926, "bader_charge_e": 2.6}, "Hf": {"coordination": 6.7, "bond_A": 2.126, "bader_charge_e": 2.72}, "Zr": {"coordination": 6.6, "bond_A": 2.136, "bader_charge_e": 2.68}, "O": {"coordination": 3.4, "bond_A": 2.124, "bader_charge_e": -1.36}, "F": {"coordination": 3.0, "bond_A": 2.247, "bader_charge_e": -0.83}}}, "r²SCAN": {"a_b_c_A": [5.324, 5.129, 5.183], "angles_deg": [90.0, 90.0, 99.3]}, "PBEsol": {"a_b_c_A": [5.296, 5.109, 5.173], "angles_deg": [90.0, 90.0, 99.5]}, "LDA": {"a_b_c_A": [5.237, 5.062, 5.143], "angles_deg": [90.0, 90.0, 99.4]}, "gap_eV": {"r²SCAN+rVV10": 4.28, "r²SCAN": 4.31, "PBEsol": 3.73, "LDA": 3.71, "HSE06": 5.38}, "last_filled_and_first_empty_levels'_shifts_from_the_polar_phase_eV": {"HSE06": [0.06, -0.3]}, "lowest_sites_found": [{"what": "F", "bonded_sites": ["Al", "Hf", "Zr"], "nearest_dopant_A": 2.0}]}, "antipolar orthorhombic (Pbca)": {"search": "PET-MAD relaxed 91 starts, of which 91 kept this phase, and r²SCAN+rVV10 refined 18.", "r²SCAN+rVV10": {"a_b_c_A": [5.231, 5.005, 5.06], "volume_per_cation_site_A3": 33.13, "by_element": {"Al": {"coordination": 4.8, "bond_A": 1.933, "bader_charge_e": 2.6}, "Hf": {"coordination": 6.8, "bond_A": 2.135, "bader_charge_e": 2.73}, "Zr": {"coordination": 6.8, "bond_A": 2.145, "bader_charge_e": 2.69}, "O": {"coordination": 3.4, "bond_A": 2.131, "bader_charge_e": -1.36}, "F": {"coordination": 2.7, "bond_A": 2.235, "bader_charge_e": -0.83}}}, "r²SCAN": {"a_b_c_A": [5.242, 5.019, 5.075]}, "PBEsol": {"a_b_c_A": [5.225, 5.0, 5.053]}, "LDA": {"a_b_c_A": [5.185, 4.96, 5.01]}, "gap_eV": {"r²SCAN+rVV10": 4.44, "r²SCAN": 4.43, "PBEsol": 3.89, "LDA": 3.91, "HSE06": 5.58}, "last_filled_and_first_empty_levels'_shifts_from_the_polar_phase_eV": {"HSE06": [-0.07, -0.23]}, "lowest_sites_found": [{"what": "F", "bonded_sites": ["Al", "Zr", "Zr"], "nearest_dopant_A": 2.1}]}, "tetragonal (P4₂/nmc)": {"search": "PET-MAD relaxed 91 starts, of which 91 kept this phase, and r²SCAN+rVV10 refined 18.", "r²SCAN+rVV10": {"a_b_c_A": [5.191, 5.061, 5.059], "volume_per_cation_site_A3": 33.23, "by_element": {"Al": {"coordination": 4.6, "bond_A": 1.845, "bader_charge_e": 2.6}, "Hf": {"coordination": 6.5, "bond_A": 2.131, "bader_charge_e": 2.74}, "Zr": {"coordination": 6.6, "bond_A": 2.151, "bader_charge_e": 2.7}, "O": {"coordination": 3.2, "bond_A": 2.128, "bader_charge_e": -1.36}, "F": {"coordination": 1.2, "bond_A": 1.913, "bader_charge_e": -0.88}}, "rms_shift_from_the_pure_phase_A": 0.13, "share_of_Hf_and_Zr_with_eight_bonds_of_those_that_vacancies_allow": 1}, "r²SCAN": {"a_b_c_A": [5.231, 5.09, 5.078]}, "PBEsol": {"a_b_c_A": [5.175, 5.054, 5.053]}, "LDA": {"a_b_c_A": [5.103, 5.016, 5.014]}, "gap_eV": {"r²SCAN+rVV10": 4.78, "r²SCAN": 4.71, "PBEsol": 4.21, "LDA": 4.16, "HSE06": 5.93}, "last_filled_and_first_empty_levels'_shifts_from_the_polar_phase_eV": {"HSE06": [-0.13, 0.06]}, "lowest_sites_found": [{"what": "F", "bonded_sites": ["Al", "Hf", "Hf", "Zr"], "nearest_dopant_A": 2.1}]}, "non-polar orthorhombic (Pbcn)": {"search": "PET-MAD relaxed 91 starts, of which 91 kept this phase, and r²SCAN+rVV10 refined 14.", "r²SCAN+rVV10": {"a_b_c_A": [5.669, 4.944, 5.187], "volume_per_cation_site_A3": 36.35, "by_element": {"Al": {"coordination": 5.9, "bond_A": 1.935, "bader_charge_e": 2.61}, "Hf": {"coordination": 5.8, "bond_A": 2.079, "bader_charge_e": 2.74}, "Zr": {"coordination": 5.8, "bond_A": 2.094, "bader_charge_e": 2.7}, "O": {"coordination": 2.9, "bond_A": 2.079, "bader_charge_e": -1.37}, "F": {"coordination": 2.5, "bond_A": 2.176, "bader_charge_e": -0.86}}}, "r²SCAN": {"a_b_c_A": [5.715, 4.936, 5.212]}, "PBEsol": {"a_b_c_A": [5.678, 4.936, 5.184]}, "gap_eV": {"r²SCAN+rVV10": 5.02, "r²SCAN": 4.95, "PBEsol": 4.45, "HSE06": 6.16}, "last_filled_and_first_empty_levels'_shifts_from_the_polar_phase_eV": {"HSE06": [-0.33, 0.09]}, "lowest_sites_found": [{"what": "F", "bonded_sites": ["Al", "Hf", "Zr"], "nearest_dopant_A": 2.0}]}}, "r²SCAN+rVV10_structure_of_the_polar_phase": {"cell_A": [[10.51, 0.0, 0.0], [0.0, 10.058, 0.0], [0.0, 0.0, 10.122]], "fractional_positions": {"Al": "0.0401 0.0111 0.0231", "Hf": "0.0163 0.0104 0.4976; 0.9807 0.2380 0.7511; 0.0147 0.5052 0.4994; 0.9854 0.7421 0.2513; 0.2656 0.2410 0.5006; 0.2660 0.7413 0.5002; 0.4850 0.2422 0.2501; 0.4816 0.2422 0.7490; 0.5137 0.5080 0.9989; 0.5164 0.5083 0.5006; 0.4842 0.7399 0.2509; 0.7316 0.0118 0.7467; 0.7658 0.2400 0.9960; 0.7675 0.2409 0.4960; 0.7573 0.7431 0.0059", "Zr": "0.9862 0.2370 0.2427; 0.0137 0.5111 0.9989; 0.9855 0.7419 0.7424; 0.2372 0.0060 0.2522; 0.2273 0.0088 0.7554; 0.2622 0.2428 0.0000; 0.2346 0.5084 0.2504; 0.2325 0.5081 0.7483; 0.2635 0.7436 0.0000; 0.5140 0.0094 0.9994; 0.5154 0.0108 0.4985; 0.4828 0.7422 0.7491; 0.7375 0.0086 0.2444; 0.7357 0.5048 0.2503; 0.7352 0.5079 0.7513; 0.7649 0.7431 0.4994", "O": "0.1378 0.1375 0.1258; 0.1178 0.1457 0.3764; 0.1320 0.1467 0.6278; 0.1010 0.1378 0.8836; 0.0680 0.4075 0.1753; 0.1825 0.4101 0.4317; 0.0639 0.4105 0.6795; 0.1812 0.4108 0.9280; 0.1333 0.6452 0.1267; 0.1158 0.6443 0.3762; 0.1321 0.6458 0.6237; 0.1123 0.6492 0.8752; 0.0662 0.9094 0.1796; 0.1836 0.9100 0.4321; 0.0631 0.9118 0.6775; 0.1773 0.9139 0.9398; 0.3871 0.1067 0.1262; 0.3674 0.1077 0.3755; 0.3821 0.1068 0.6253; 0.3599 0.1095 0.8752; 0.3164 0.3390 0.1809; 0.4325 0.3410 0.4298; 0.3152 0.3409 0.6785; 0.4312 0.3420 0.9281; 0.3848 0.6054 0.1253; 0.3667 0.6063 0.3757; 0.3830 0.6066 0.6234; 0.3636 0.6062 0.8754; 0.3184 0.8383 0.1821; 0.4328 0.8404 0.4298; 0.3112 0.8395 0.6823; 0.4307 0.8426 0.9285; 0.6369 0.1442 0.1231; 0.6180 0.1462 0.3724; 0.6327 0.1482 0.6232; 0.6079 0.1438 0.8739; 0.5660 0.4094 0.1785; 0.6815 0.4094 0.4294; 0.5647 0.4117 0.6811; 0.6821 0.4114 0.9301; 0.6331 0.6435 0.1257; 0.6154 0.6441 0.3754; 0.6344 0.6437 0.6259; 0.6123 0.6458 0.8780; 0.5685 0.9067 0.1779; 0.6844 0.9120 0.4285; 0.5640 0.9112 0.6788; 0.6868 0.9109 0.9285; 0.8965 0.1013 0.1062; 0.8686 0.1050 0.3675; 0.8826 0.1057 0.6172; 0.8487 0.1235 0.8584; 0.8176 0.3360 0.1771; 0.9317 0.3407 0.4244; 0.8160 0.3435 0.6717; 0.9275 0.3508 0.9220; 0.8835 0.6071 0.1252; 0.8664 0.6061 0.3756; 0.8849 0.6063 0.6247; 0.8636 0.6271 0.8768; 0.8170 0.8374 0.1802; 0.9344 0.8411 0.4300; 0.8166 0.8421 0.6824", "F": "0.9397 0.8708 0.9393"}}, "notes_on_the_results": {"doubts": ["Of the Hf and Zr that could have eight bonds in the tetragonal cell, fewer keep them in r²SCAN (55%) than in r²SCAN+rVV10 (100%). So that cell has distorted there, and part of the difference between the functionals is one of structure.", "In LDA, the Pbcn phase relaxed to a structure nearer to the polar phase. It ended 0.08 Å rms from the pure polar phase, with 0 atoms over 0.7 Å from its sites, and 3% of the way to another variant of it."]}, "run_times": ["one phase's search with PET-MAD, and its r²SCAN+rVV10 relaxations in our DFT code, 10 runs (96 atoms): 519 to 2,381 s each on 8 vCPUs (AMD EPYC, Intel Xeon).", "tighter r²SCAN+rVV10 relaxations of the phases in our DFT code, 5 runs (96 atoms): 49 to 421 s each on 8 vCPUs (AMD EPYC, Intel Xeon).", "r²SCAN+rVV10 single points in our DFT code, with a search for lower electronic states and Bader charges (96 atoms): 2,483 s on 8 vCPUs (Intel Xeon).", "the phases, bands and saddle relaxed again in r²SCAN, in our DFT code, with steps from PET-MAD (96 atoms): 1,916 s on 8 vCPUs (AMD EPYC).", "tighter r²SCAN relaxations of the phases in our DFT code (96 atoms): 343 s on 8 vCPUs (Intel Xeon).", "r²SCAN single points in our DFT code, with a search for lower electronic states (96 atoms): 1,309 s on 8 vCPUs (Intel Xeon).", "the phases, bands and saddle relaxed again in PBEsol, in our DFT code, with steps from PET-MAD (96 atoms): 5,114 s on 8 vCPUs (Intel Xeon).", "tighter PBEsol relaxations of the phases in our DFT code (96 atoms): 250 s on 8 vCPUs (Intel Xeon).", "PBEsol single points in our DFT code, with a search for lower electronic states (96 atoms): 319 s on 8 vCPUs (Intel Xeon).", "the phases, bands and saddle relaxed again in LDA, in our DFT code, with steps from PET-MAD (96 atoms): 6,283 s on 8 vCPUs (Intel Xeon).", "tighter LDA relaxations of the phases in our DFT code (96 atoms): 444 s on 8 vCPUs (Intel Xeon).", "LDA single points in our DFT code, with a search for lower electronic states (96 atoms): 650 s on 8 vCPUs (Intel Xeon).", "HSE06 single points in our DFT code, with a search for lower electronic states (96 atoms): 3,570 s on 16 vCPUs (AMD EPYC).", "r²SCAN+rVV10 single points in our DFT code, with a search for lower electronic states (96 atoms): 515 s on 8 vCPUs (Intel Xeon).", "HSE06 single points in our DFT code, with a search for lower electronic states (96 atoms): 79 s on one H100."]}